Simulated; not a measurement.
{"formula": "C18H18ClFeN", "space_group": "P-1", "property": "vacancy", "of": {"defect": "N vacancy", "charge": 0}, "method": {"name": "r²SCAN+rVV10 supercell, relaxed in a fixed cell", "program": "dft", "known_error": "In 25 pure metals the vacancy's energy was 0.3 eV from the measured one on average and up to 1.1 eV off, and five vacancies other than O's in compounds with a gap were 0.2 to 1.1 eV too low; no alloy or metallic compound was checked, and of magnetic compounds only two oxides, whose O vacancies were 0.3 and 0.9 eV too high."}, "notes": ["Only the neutral defect was calculated, though in a crystal with a gap a charged one may cost less.", "The remaining notes are on the crystal's structure and ground state.", "In a crystal of molecules, the gap in r²SCAN+rVV10 was typically 35 to 45% narrower than by G₀W₀ in our tests."], "structure": {"cell": {"a": 7.979, "b": 10.107, "c": 10.292, "alpha": 116.68, "beta": 90.22, "gamma": 107.57}, "sites": [["N", "2i", 0.2484, 0.323, 0.447], ["H", "2i", 0.0078, 0.7368, 0.9462], ["H", "2i", 0.0699, 0.4964, 0.8112], ["H", "2i", 0.0367, 0.7388, 0.4669], ["H", "2i", 0.0478, 0.3644, 0.3517], ["H", "2i", 0.0954, 0.0224, 0.6051], ["H", "2i", 0.1418, 0.2292, 0.2273], ["H", "2i", 0.196, 0.544, 0.0338], ["H", "2i", 0.2368, 0.2727, 0.8744], ["H", "2i", 0.2218, 0.6056, 0.5278], ["H", "2i", 0.2543, 0.1621, 0.5176], ["H", "2i", 0.2641, 0.4333, 0.3133], ["H", "2i", 0.2995, 0.9905, 0.1057], ["H", "2i", 0.3678, 0.9252, 0.4871], ["H", "2i", 0.4103, 0.1803, 0.4006], ["H", "2i", 0.4335, 0.3446, 0.6807], ["H", "2i", 0.467, 0.8076, 0.2178], ["H", "2i", 0.4676, 0.8177, 0.9776], ["H", "2i", 0.4755, 0.4304, 0.076], ["Fe", "2i", 0.12, 0.8085, 0.2352], ["C", "2i", 0.022, 0.8221, 0.0602], ["C", "2i", 0.0324, 0.0521, 0.7022], ["C", "2i", 0.0588, 0.5958, 0.2313], ["C", "2i", 0.1074, 0.1827, 0.845], ["C", "2i", 0.1151, 0.7206, 0.379], ["C", "2i", 0.1445, 0.0334, 0.2922], ["C", "2i", 0.1767, 0.9553, 0.1445], ["C", "2i", 0.1719, 0.3389, 0.3291], ["C", "2i", 0.1997, 0.6172, 0.1498], ["C", "2i", 0.2733, 0.1752, 0.4185], ["C", "2i", 0.2848, 0.5936, 0.613], ["C", "2i", 0.2908, 0.8196, 0.3891], ["C", "2i", 0.3109, 0.4511, 0.5833], ["C", "2i", 0.3412, 0.7202, 0.7534], ["C", "2i", 0.3432, 0.7562, 0.2472], ["C", "2i", 0.4004, 0.447, 0.6994], ["C", "2i", 0.425, 0.7162, 0.8694], ["C", "2i", 0.4542, 0.5766, 0.8381], ["Cl", "2i", 0.3026, 0.8926, 0.7847]], "relaxed_in": "r²SCAN+rVV10", "starting_structure": "a measured one from the Crystallography Open Database"}, "values": {"formation_energy_with_its_atom_put_in_its_element_eV": null, "element_as": null, "change_of_net_moment_muB": null}, "ground_state": {"method": "r²SCAN+rVV10", "program": "dft", "energy_above_hull_meV_per_atom": 211, "magnetic_order": "none"}, "notes_on_the_results": {"notes": ["Its energy isn't settled. Of the 89 atoms over 5.0 Å away, it moves 1 by more than the 0.5 Å that is allowed. The largest such move is Cl's 0.64 Å, so the supercell may be too small for it, or the crystal unstable. In a supercell of 156 atoms that repeats every 10.7 Å, the calculation gave 1.39 eV for the vacancy, against N₂ molecules. The cell's net moment changed by 1.00 μB. A lone vacancy's energy in this crystal may be very different, so nothing here counts as a value. A learned potential (PET-OMat) gave DFT its first guess.", "The remaining notes are on the crystal's structure and ground state.", "Its volume ends 7% smaller than in the measured structure from which it began. The calculation leaves out thermal and zero-point expansion."]}, "run_times": {"this_property": ["Choice of a supercell: 2 s on 16 vCPUs (Intel Xeon).", "The learned potential PET-OMat, relaxations of a supercell with a vacancy (155 atoms, 1 defect position): 7.3 min on 16 vCPUs (Intel Xeon).", "r²SCAN+rVV10 relaxation in a fixed cell, 5 runs (6 k-points): from 49 s (155 atoms, 14 steps) to 57 s (155 atoms, spin-polarised, 8 steps) on 16 vCPUs, summing to 4.3 min.", "r²SCAN+rVV10 single point, 10 runs: from 12 s (78 atoms, 24 k-points) to 49 s (155 atoms, 6 k-points, spin-polarised) on 16 vCPUs, summing to 4.8 min.", "Together these used 4.4 vCPU-hours.", "Its runs, timed or not, include those on the perfect crystal, but not any shared ones behind its element's energy."]}}